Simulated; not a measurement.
{"formula": "Sb2S3", "space_group": "R-3m", "property": "Bader charges", "method": {"name": "r²SCAN+rVV10, with Bader's analysis of the density", "program": "our DFT code", "known_error": "In our tests on over 100 crystals, our DFT code's and VASP's mean charges of an element differed by 0.01 e in the median, and by about 0.3 e at most, in perchlorates, where our DFT code's match a calculation with all the electrons."}, "notes": ["Sites are numbered by element in the order of the structure's list, and are given only where an element's atoms differ by 0.05 e or more.", "A Bader charge is not an oxidation state: in a salt it's usually smaller, and in an alloy it also counts how the atoms share the space.", "Our own script averages the atoms' charges, and gives any maximum of the density on a bond between two like atoms of a non-metal or metalloid to those atoms.", "The values leave out spin–orbit coupling.", "The remaining notes are on the crystal's structure and ground state.", "Without spin–orbit coupling, a narrow gap in r²SCAN+rVV10 of a compound of Sb, Te, Hg or Tl can be too wide as well as too narrow."], "caution": "The crystal's structure or ground state is in some doubt; see the notes after the results.", "values": {"mean_charges_e": {"Sb": 1.24, "S": -0.83}, "charges_of_unlike_sites_e": {"S1": -0.94, "S2": -0.77}, "mean_basin_volumes_Å3": {"Sb": 20.4, "S": 27.0}}, "structure": {"cell": {"a": 3.891, "c": 27.869}, "sites": [["Sb", "6c", 0, 0, 0.3983], ["S", "3a", 0, 0, 0], ["S", "6c", 0, 0, 0.2172]], "relaxed_in": "r²SCAN+rVV10", "starting_structure": "a calculated one from the Alexandria database"}, "ground_state": {"method": "r²SCAN+rVV10", "program": "our DFT code", "energy_above_hull_meV_per_atom": 76, "magnetic_order": "none"}, "notes_on_the_results": {"notes": ["The remaining notes are on the crystal's structure and ground state.", "The crystal lies 76 meV per atom above another structure of this formula, one from the Materials Project in space group Pnma, whose strongest bonds, judged by their lengths, form chains."]}, "run_times": {"this_property": ["Our DFT code, r²SCAN+rVV10 single point with Bader charges (5 atoms, 432 k-points): 11 s on 4 vCPUs (AMD EPYC)."]}}